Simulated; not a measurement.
{"formula": "V3O5", "space_group": "P-1", "property": "band gap", "method": {"name": "HSE06, without phonons or spin–orbit coupling", "program": "dft", "known_error": "In our tests on seven magnetic oxides of Ti or V, HSE06's gap was 0.9 to 2.2 eV wider than the measured one."}, "notes": ["The least direct gap is taken within one spin.", "HSE06's band edges were sought on its k-mesh, at points where the ground state's bands lie at or near their edges, and where its own levels pointed to a narrower gap. So a place that symmetry doesn't fix is usually taken from those bands, and is only rough.", "HSE06 can hold up moments and open a false gap in a compound that is really a metal, as many with one d electron or a mixed valence are.", "Coordinates of k are in the reciprocal axes of the conventional cell.", "The remaining notes are on the crystal's structure and ground state.", "r²SCAN+U can choose the wrong magnetic order, or give one to a crystal that really has none.", "With a U, an order of the d orbitals can distort a crystal far more than it really does."], "values": {"band_gap_eV": 1.76, "gap_type": "indirect", "valence_top_at": "near k = (−0.32, 0.12, 0.49)", "conduction_bottom_at": "zone-boundary point k = (0, 0.5, −0.5)", "least_direct_gap_eV": 1.88, "least_direct_gap_at": "near k = (0, 0, 0.33)", "sizes_of_the_largest_moments_within_atomic_spheres_μB": {"V": 1.54}}, "measured": ["Measured on V3O5 (monoclinic, low-temperature, P2/c): optical gap 0.62 eV (below the 430 K transition, optical data).", "Measured on V3O5 (P2/c): optical gap 0.62 eV (298 K).", "Measured on V3O5 (semiconducting low-temperature phase, P2/c): optical gap 0.62 eV (single crystal, 296 K, direct-transition plot, approximate, reflectance).", "Measured on V3O5 (P2/c): ordered moment 1.05 μB (for V, 1.5 K, neutron powder diffraction).", "Measured on V3O5 (P2/c): ordered moment 1.28 μB (for V, 1.5 K, neutron powder diffraction).", "Measured on V3O5 (P2/c): ordered moment 1.28 μB (for V, the largest among four V sites, at 1.5 K, by neutron diffraction, on a powder)."], "structure": {"cell": {"a": 5.086, "b": 5.62, "c": 6.948, "alpha": 108.93, "beta": 90.8, "gamma": 116.69}, "sites": [["V", "1a", 0, 0, 0], ["V", "1b", 0, 0, 0.5], ["V", "2i", 0.3618, 0.733, 0.2758], ["V", "2i", 0.3721, 0.738, 0.7768], ["O", "2i", 0.0502, 0.3957, 0.1647], ["O", "2i", 0.1925, 0.9921, 0.2485], ["O", "2i", 0.2674, 0.8334, 0.5515], ["O", "2i", 0.3471, 0.3728, 0.6613], ["O", "2i", 0.4168, 0.1532, 0.939]], "relaxed_in": "r²SCAN+U (U = 1 eV on V)", "starting_structure": "a calculated one from the Open Quantum Materials Database"}, "ground_state": {"method": "r²SCAN+U", "program": "dft", "energy_above_hull_meV_per_atom": 0, "band_gap_eV": 0.51, "magnetic_order": "ferromagnetic"}, "notes_on_the_results": {"notes": ["Both edges belong to the majority spin.", "The remaining notes are on the crystal's structure and ground state.", "The crystal's relaxation began in space group P2_1/c with 32 atoms in the primitive cell, and didn't keep that symmetry."]}, "run_times": {"this_property": ["HSE06 single point with band energies (16 atoms, 48 k-points, bands at 11 k-points, spin-polarised): 86 s on 16 vCPUs (AMD EPYC)."]}}